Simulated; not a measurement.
{"fragment": "SiBr2Cl2", "formula": "SiBr2Cl2", "face": "C54-TiSi₂(111)", "about": "Part of a network of reactions for the thermal atomic layer deposition of TiSi2 on itself. The slab was cut from the crystal at rev-vdW-DF2's lattice (a = 4.805, b = 8.267, c = 8.541 Å), and is 6.9 Å thick, with its lowest 42% of atoms held and Si outermost. In rev-vdW-DF2 it had the lowest surface energy of 26 endings of 9 low-index faces that aren't polar, each in its smallest cell, at chemical potentials midway between those of the film's equilibria with its two neighbouring solids. In rev-vdW-DF2's tests of this slab with Cl, CO and an adatom, a finer k-mesh than the energies' moved an energy of adsorption by up to 0.01 eV (1.1%), a wider cell (where the site was the same) by 0.006 eV (0.5%), and more held layers by 0.04 eV (3.5%), where the percentages are of those energies' mean size. The film is taken to be this form of the crystal, though it may grow in another, or be amorphous.", "method": "Plane-wave PAW DFT. rev-vdW-DF2 made the structures and vibrations, from starts that learned potentials proposed, and r²SCAN+rVV10, optB88-vdW and RPBE are single points on those structures. optB88-vdW is close kin to rev-vdW-DF2, so their agreement shows little, and RPBE has no dispersion, so it binds large fragments too weakly. A star marks what is adsorbed. Each fragment is alone in its cell on a clean face, where a film that grows is crowded and rough. Energies are electronic, with no zero-point energy unless they say so. The slab is Ti24Si48, with its lowest 30 atoms held, in a cell of 1.36 nm² by 25 Å, with a dipole correction. Its k-mesh is 2×2 shifted for structures and 3×3 for energies, which are extrapolated from a Gaussian smearing of 0.2 eV. Each energy had a search for lower electronic states. rev-vdW-DF2's also tested for a magnet, and the other methods have spin only where it found one. Free molecules and solids were relaxed in rev-vdW-DF2 too, in cells and meshes of their own, and each method has one cutoff for them and the slab. Atoms count as bonded within 1.22 times the sum of their covalent radii plus 0.1 Å, and hollows of different stacking aren't told apart. Wavenumbers are with the slab held still, so by the reduced mass the stretch of a bond to one of its atoms is too low, by up to about half where that atom is much the lighter.", "search": "The learned potential PET-MAD relaxed 112 starts, which were made by bringing the free molecule down onto the face, so a form that lies behind a barrier isn't among them. It then tried 96 changes to the lowest. Another learned potential relaxed 144 more starts. DFT relaxed 5 of the proposed structures.", "known_errors": ["Against 9 binding energies of H, O and small molecules on Ru, Rh and Ir, derived from measurements, the mean absolute error was 0.33 eV (29% of the mean size) in rev-vdW-DF2, 0.49 (43%) in r²SCAN+rVV10, 0.33 (29%) in optB88-vdW and 0.29 (25%) in RPBE. In rev-vdW-DF2, all of them were too strong. RPBE's error is mostly that of NH₃ and two alkanes, which it binds too weakly or not at all. In rev-vdW-DF2, 7 differences between them of over 0.2 eV (0.61 on average) were 25% off, and 100% had the right sign. So rev-vdW-DF2 missed our pass mark (0.2 eV and 25%, with differences under 50% off and 85% right in sign). Trends between faces are barely tested. No measured case had a halogen, a precursor or a large ligand, or was on Mo or a compound.", "A random 75 early fragments were searched again, about three times as hard and from another seed. In rev-vdW-DF2 that found a state over 0.1 eV lower (3% of a mean formation energy) in 6 of them, by at most 0.8 eV. The larger ones among them had had about 50 to 65 starts on PET-MAD, where later ones have 112."], "adsorption_energy_eV": {"reaction": "SiBr2Cl2(g) → SiBr2Cl2*", "rev-vdW-DF2": -0.44, "r²SCAN+rVV10": -0.45, "optB88-vdW": -0.56, "RPBE": 0.24, "range": "0.80 eV, 189% of their mean size (0.12 eV without RPBE)", "signs": "differ, but only by RPBE's"}, "formation_energy_eV": {"reaction": "2 HCl(g) + SiH4(g) + 2 HBr(g) → SiBr2Cl2* + 4 H2(g)", "rev-vdW-DF2": -3.51, "r²SCAN+rVV10": -3.67, "optB88-vdW": -3.72, "RPBE": -2.44, "range": "1.28 eV, 38% of their mean size (0.21 eV without RPBE)", "signs": "agree"}, "desorption": {"about": "Whole, by detailed balance with an ideal gas, assuming that every collision sticks with no barrier, on 15 sites a nm². It may react sooner. The adsorbate's atoms vibrate harmonically on a rigid slab, with imaginary modes and those under 50 cm⁻¹ raised to that, which understates the entropy of what is loosely bound.", "°C": [200, 300, 400], "rev-vdW-DF2_zero_point_change_on_adsorbing_eV": 0.02, "free_energy_of_adsorption_at_10_Pa_eV": {"rev-vdW-DF2": [0.86, 1.12, 1.37], "r²SCAN+rVV10": [0.85, 1.11, 1.36], "optB88-vdW": [0.74, 1.0, 1.25]}, "log10_rate_constant_per_s": {"rev-vdW-DF2": [12.9, 13.5, 13.9], "r²SCAN+rVV10": [12.8, 13.4, 13.8], "optB88-vdW": [11.6, 12.5, 13.0], "range": [1.3, 1.0, 0.9]}, "unbound_at_this_structure_or_too_weakly_bound_for_a_rate_in": ["RPBE"]}, "in_rev-vdW-DF2": {"bonded": "no bond to the slab", "bonds_to_the_slab_Å": "none, and the nearest contact is 3.86 Å", "own_bonds_Å": {"Cl1–Si2": 2.04, "Si2–Cl3": 2.04, "Si2–Br4": 2.21, "Si2–Br5": 2.21}, "bader_charge_e": -0.04, "bader_charges_e": {"Cl1": -0.73, "Si2": 2.68, "Cl3": -0.71, "Br4": -0.64, "Br5": -0.64}, "work_function_eV": {"clean": 4.68, "with_it": 4.63}, "largest_move_of_a_slab_atom_Å": 0.01, "wavenumbers_cm-1": "9 11 17 25 27 29 100 112 161 168 169 303 468 536 578", "poses_and_their_eV_above_it_on_the_structures_mesh": [["no bond to the slab", 0.0], ["no bond to the slab", 0.02]], "structure_Å": "Cl1 0.00 0.00 3.18; Si2 1.66 -1.04 3.76; Cl3 1.73 -1.11 5.79; Br4 3.47 -0.01 3.00; Br5 1.57 -3.09 2.95"}, "run_times": ["a search for a fragment's poses with the learned potential PET-MAD (77 atoms): 396 s on 16 vCPUs (AMD EPYC).", "relaxations with a learned potential, and not DFT (77 atoms): 23 s on one shared H100.", "rev-vdW-DF2 relaxation of a slab, 6 runs (72 to 77 atoms): 25 to 383 s each on 16 vCPUs (AMD EPYC, Intel Xeon).", "rev-vdW-DF2 single point on a slab, with a search for lower electronic states, 3 runs (72 to 77 atoms): 14 to 336 s each on 16 vCPUs (AMD EPYC).", "r²SCAN+rVV10 single point on a slab, with a search for lower electronic states, 2 runs (72 to 77 atoms): 85 to 133 s each on 16 vCPUs (AMD EPYC).", "optB88-vdW single point on a slab, with a search for lower electronic states, 2 runs (72 to 77 atoms): 27 to 66 s each on 16 vCPUs (AMD EPYC).", "RPBE single point on a slab, with a search for lower electronic states, 2 runs (72 to 77 atoms): 19 to 43 s each on 16 vCPUs (AMD EPYC).", "rev-vdW-DF2 force constants of an adsorbate by finite differences in the DFT code (77 atoms): 421 s on 16 vCPUs (AMD EPYC)."]}